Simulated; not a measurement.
{"formula": "Mg2SnGeN4", "space_group": "Pmn2_1", "property": "Raman spectrum", "method": {"name": "harmonic modes at Γ, from force constants, Born charges and Raman tensors by perturbation theory in r²SCAN, with Placzek's formula for a powder's areas at 532 nm and 300 K, off resonance", "program": "The DFT code, with our own scripts for the modes, their symmetries and their areas", "known_error": "In our tests on 40 insulators, half of 110 measured Raman lines were met within 1.4%, and nine in ten within 7%; the line of largest area was the one that is measured strongest in 8 of 10 crystals (whose spectra we took from memory), and no efficiency was set against a measured one."}, "notes": ["Strongest means of largest area. Widths aren't calculated, and a narrow line may stand taller.", "Only a few kinds of bond are examined in naming a mode's motion, so it may also stretch others.", "The values leave out spin–orbit coupling.", "The remaining notes are on the crystal's structure and ground state.", "The gap in r²SCAN is typically 20 to 30% too narrow, by our tests."], "caution": "Some of these results are doubtful; see the notes after them.", "structure": {"cell": {"a": 6.532, "b": 5.856, "c": 5.329}, "sites": [["Mg", "4b", 0.249, 0.1658, 0], ["Sn", "2a", 0, 0.3462, 0.4962], ["Ge", "2a", 0, 0.6665, 0.9935], ["N", "2a", 0, 0.364, 0.1066], ["N", "2a", 0, 0.6693, 0.6445], ["N", "4b", 0.2337, 0.824, 0.1063]], "relaxed_in": "r²SCAN", "starting_structure": "a calculated one from the Alexandria database"}, "values": {"lines_allowed_by_symmetry": 45, "strongest_line_cm-1": 592, "strongest_line_percent_of_area": 20, "strongest_line_efficiency_1e-9_per_cm_per_sr": 180, "total_efficiency_1e-9_per_cm_per_sr": 910, "lines": [{"frequency_cm-1": 108, "symmetry": "A2", "area_percent_of_strongest": 23, "kinetic_energy_and_motion": "Sn 65%, Ge 24%"}, {"frequency_cm-1": 133, "symmetry": "A1", "area_percent_of_strongest": 11, "kinetic_energy_and_motion": "Sn 82%"}, {"frequency_cm-1": 146, "symmetry": "B2", "area_percent_of_strongest": "<1", "kinetic_energy_and_motion": "Sn 78%"}, {"frequency_cm-1": 181, "symmetry": "A1", "area_percent_of_strongest": 1, "kinetic_energy_and_motion": "Ge 72%, N 16%"}, {"frequency_cm-1": 184, "symmetry": "A2", "area_percent_of_strongest": 4, "kinetic_energy_and_motion": "Mg 67%, N 32%"}, {"frequency_cm-1": 206, "symmetry": "B1", "area_percent_of_strongest": 3, "kinetic_energy_and_motion": "Mg 41%, Sn 39%, N 20%"}, {"frequency_cm-1": 208, "symmetry": "B2", "area_percent_of_strongest": 2, "kinetic_energy_and_motion": "Ge 49%, Sn 28%"}, {"frequency_cm-1": 225, "symmetry": "B2", "area_percent_of_strongest": "<1", "kinetic_energy_and_motion": "Ge 51%, Sn 29%"}, {"frequency_cm-1": 229, "symmetry": "A1", "area_percent_of_strongest": "<1", "kinetic_energy_and_motion": "Sn 54%, Ge 24%"}, {"frequency_cm-1": 246, "symmetry": "A2", "area_percent_of_strongest": "<1", "kinetic_energy_and_motion": "Mg 82%, N 17%"}, {"frequency_cm-1": 260, "symmetry": "A2", "area_percent_of_strongest": 1, "kinetic_energy_and_motion": "Ge 61%, Sn 24%"}, {"frequency_cm-1": 261, "symmetry": "B1", "area_percent_of_strongest": 1, "kinetic_energy_and_motion": "Mg 54%, Ge 29%, N 15%"}, {"frequency_cm-1": 294, "symmetry": "A1", "area_percent_of_strongest": 3, "kinetic_energy_and_motion": "Mg 54%, Ge 36%"}, {"frequency_cm-1": 308, "symmetry": "B1", "area_percent_of_strongest": "<1", "kinetic_energy_and_motion": "Mg 56%, Ge 24%"}, {"frequency_cm-1": 325, "symmetry": "A2", "area_percent_of_strongest": "<1", "kinetic_energy_and_motion": "Mg 87%"}, {"frequency_cm-1": 327, "symmetry": "B1", "area_percent_of_strongest": "<1", "kinetic_energy_and_motion": "Mg 78%"}, {"frequency_cm-1": 360, "symmetry": "B2", "area_percent_of_strongest": "<1", "kinetic_energy_and_motion": "Mg 65%, Ge 19%"}, {"frequency_cm-1": 364, "symmetry": "B2", "area_percent_of_strongest": "<1", "kinetic_energy_and_motion": "Mg 85%"}, {"frequency_cm-1": 377, "symmetry": "A1", "area_percent_of_strongest": 50, "kinetic_energy_and_motion": "Mg 70%"}, {"frequency_cm-1": 382, "symmetry": "A1", "area_percent_of_strongest": 7, "kinetic_energy_and_motion": "Mg 89%"}, {"frequency_cm-1": 390, "symmetry": "B2", "area_percent_of_strongest": "<1", "kinetic_energy_and_motion": "Mg 73%, Ge 16%"}, {"frequency_cm-1": 471, "symmetry": "B1", "area_percent_of_strongest": "<1", "kinetic_energy_and_motion": "N 97%"}, {"frequency_cm-1": 478, "symmetry": "A2", "area_percent_of_strongest": 5, "kinetic_energy_and_motion": "N 77%, Mg 22%"}, {"frequency_cm-1": 482, "symmetry": "A1", "area_percent_of_strongest": 9, "kinetic_energy_and_motion": "N 72%, Mg 25%"}, {"frequency_cm-1": 495, "symmetry": "B2", "area_percent_of_strongest": 2, "kinetic_energy_and_motion": "N 81%, Mg 16%"}, {"frequency_cm-1": 509, "symmetry": "A2", "area_percent_of_strongest": 1, "kinetic_energy_and_motion": "N 73%, Mg 26%"}, {"frequency_cm-1": 512, "symmetry": "B1", "area_percent_of_strongest": 5, "kinetic_energy_and_motion": "N 71%, Mg 27%"}, {"frequency_cm-1": 544, "symmetry": "A2", "area_percent_of_strongest": 31, "kinetic_energy_and_motion": "N 90%"}, {"frequency_cm-1": 552, "symmetry": "A1", "area_percent_of_strongest": 66, "kinetic_energy_and_motion": "N 85%"}, {"frequency_cm-1": 558, "symmetry": "B1", "area_percent_of_strongest": 13, "kinetic_energy_and_motion": "N 90%"}, {"frequency_cm-1": 559, "symmetry": "B2", "area_percent_of_strongest": 6, "kinetic_energy_and_motion": "N 88%"}, {"frequency_cm-1": 570, "symmetry": "B1", "area_percent_of_strongest": "<1", "kinetic_energy_and_motion": "N 83%, Mg 16%"}, {"frequency_cm-1": 578, "symmetry": "B2", "area_percent_of_strongest": 6, "kinetic_energy_and_motion": "N 85%"}, {"frequency_cm-1": 592, "symmetry": "A1", "area_percent_of_strongest": 100, "kinetic_energy_and_motion": "N 93%"}, {"frequency_cm-1": 593, "symmetry": "A2", "area_percent_of_strongest": 17, "kinetic_energy_and_motion": "N 85%"}, {"frequency_cm-1": 623, "symmetry": "B1", "area_percent_of_strongest": 11, "kinetic_energy_and_motion": "N 90%; stretches Ge–N"}, {"frequency_cm-1": 623, "symmetry": "A1", "area_percent_of_strongest": 79, "kinetic_energy_and_motion": "N 90%"}, {"frequency_cm-1": 627, "symmetry": "A2", "area_percent_of_strongest": 9, "kinetic_energy_and_motion": "N 91%; stretches Ge–N"}, {"frequency_cm-1": 632, "symmetry": "B2", "area_percent_of_strongest": 6, "kinetic_energy_and_motion": "N 93%"}, {"frequency_cm-1": 662, "symmetry": "A1", "area_percent_of_strongest": 7, "kinetic_energy_and_motion": "N 94%; stretches Ge–N"}, {"frequency_cm-1": 679, "symmetry": "B2", "area_percent_of_strongest": 1, "kinetic_energy_and_motion": "N 92%; stretches Ge–N"}, {"frequency_cm-1": 692, "symmetry": "A1", "area_percent_of_strongest": 4, "kinetic_energy_and_motion": "N 96%; stretches Ge–N"}, {"frequency_cm-1": 704, "symmetry": "B2", "area_percent_of_strongest": 3, "kinetic_energy_and_motion": "N 92%; stretches Ge–N"}, {"frequency_cm-1": 706, "symmetry": "A1", "area_percent_of_strongest": 3, "kinetic_energy_and_motion": "N 97%; stretches Ge–N"}, {"frequency_cm-1": 729, "symmetry": "B2", "area_percent_of_strongest": "<1", "kinetic_energy_and_motion": "N 96%; stretches Ge–N"}], "optical_modes_by_where_symmetry_allows_them": {"Raman": "10A2", "Raman and infrared": "13A1 + 9B1 + 13B2"}, "mean_electronic_permittivity": 5.12}, "ground_state": {"method": "r²SCAN", "program": "dft", "energy_above_hull_meV_per_atom": 19, "magnetic_order": "none"}, "notes_on_the_results": {"notes": ["The line at 623 cm⁻¹ is 79% as strong as the strongest, so the calculation's error could make them change places.", "In the vibration at 592 cm⁻¹, with the largest move of an atom taken as 0.1 Å, the first-order changes of length include −0.01 to +0.02 Å for Ge–N (1.86 to 1.88 Å long, and changing most at 1.87), −0.09 to +0.10 Å for Sn–N (2.05 to 2.09 Å long, and changing most at 2.09) and −0.06 to +0.06 Å for Mg–N (2.05 to 2.10 Å long, and changing most at 2.08).", "For the three strongest lines, the sites with at least 15% of the kinetic energy are: N3 (51%), N1 (25%) and N2 (17%) in the A1 line at 592 cm⁻¹; N2 (45%) and N3 (32%) in the A1 line at 623 cm⁻¹; N1 (58%) and N2 (15%) in the A1 line at 552 cm⁻¹. An element's sites are numbered in the structure's order.", "With a least direct gap of only 1.95 eV in r²SCAN, the Raman strengths are rough, and in our test a gap of 1.2 eV gave ZnO the wrong strongest line. They grow fast as a gap narrows, so any error in the gap shows in them, and a laser of 2.33 eV that is near the real gap, or above it, gives other strengths, by resonance.", "Polar modes are given at their transverse frequencies, with only the Raman area that is scattered within about 15 cm⁻¹ of those. Their longitudinal and oblique waves scatter at other frequencies, up to 773 cm⁻¹, and are left out of the lines, the total and the shares.", "A separate calculation of its harmonic spectrum, by frozen waves, found no imaginary mode at its own wavevectors."]}, "run_times": {"this_property": ["r²SCAN DFPT Γ-point phonons, permittivity and Born charges with their ground state (16 atoms, 72 k-points, further k-points of its own for the field's response): 74 s on 16 vCPUs (AMD EPYC).", "r²SCAN DFPT Raman tensors and χ⁽²⁾ with their ground state (16 atoms, 80 k-points, 294-point k-mesh for the density and further k-points of its own for the field's response): 3.5 min on 16 vCPUs (AMD EPYC).", "Together these used 76 vCPU-minutes."]}}